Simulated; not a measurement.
{"formula": "YTaRu2", "space_group": "P4/mmm", "property": "optical response and colour of a metal", "method": {"name": "r²SCAN", "program": "dft", "known_error": "In our tests on 21 metals, its reflectance near 633 nm missed the measured one by 4 percentage points in the median, but by 19 to 28 in copper, TiN and AuAl₂, and in an earlier test by 38 in VN."}, "notes": ["The spectrum is that of independent particles, without local fields or spin–orbit coupling. The free electrons' damping isn't calculated, but taken as 0.1 eV. The transitions between bands are smeared by 0.1 eV, and their lifetimes, which would smooth peaks and dips, are left out.", "A reflectance is a flat surface's at normal incidence, and the colour is that of its mirror reflection in daylight. They and ε are means over polarisations. The film is free-standing and has that mean ε, and the sunlight is AM1.5G. The sphere is far smaller than the wavelength, and a value for a range is a mean over photon energy.", "The lowest plasmon is taken as the first energy at which ε₁ rises through zero with an ε₂ under 2, or under 5 if that zero is sharp. The strongest peak of energy loss can lie far higher. Over 8 eV ε₁ often grazes zero, so the plasmon can be many eV wide, and another zero could have counted. Its energy hasn't been tested against measurement."], "values": {"unscreened_plasma_energy_of_free_electrons_eV": 3.53, "least_unscreened_plasma_energy_over_polarisations_eV": 3.43, "polarisation_of_plasmon_and_onset": "none, as they are those of the mean ε", "lowest_plasmon_eV": 12.4, "interband_onset_eV": null, "reflectance_percent": {"450 nm": 52, "550 nm": 52, "633 nm": 52, "650 nm": 53}, "permittivity_at_633_nm": {"ε1": 8.3, "ε2": 23}, "interband_ε2": {"0.5 eV": 44, "0.75 eV": 40, "1 eV": 29, "1.25 eV": 26, "1.5 eV": 23, "2 eV": 22, "3 eV": 18, "5 eV": 12}, "colour_CIELAB": {"L*": 77, "a*": -2, "b*": 0, "C*": 2}, "sunlight_absorbed_by_an_opaque_piece_percent": 45, "daylight_through_a_10_nm_film_percent": 18, "width_of_hyperbolic_range_eV": 0.0, "absorption_of_a_small_sphere_in_water_um2_per_um3": {"400 to 700 nm": 10, "700 to 1350 nm": 4.6}, "mean_interband_ε2_from_800_to_2500_nm": 31}, "structure": {"cell": {"a": 3.218, "c": 6.79}, "sites": [["Y", "1a", 0, 0, 0], ["Ta", "1b", 0, 0, 0.5], ["Ru", "2h", 0.5, 0.5, 0.2815]], "relaxed_in": "r²SCAN", "starting_structure": "a calculated one from the Open Quantum Materials Database"}, "ground_state": {"method": "r²SCAN", "program": "dft", "energy_above_hull_meV_per_atom": 0, "magnetic_order": "none"}, "notes_on_the_results": {"notes": ["The free electrons' plasma energy is 3.53 eV (3.6 across c and 3.4 along c). The mean ε₁ first rises through zero at 0.93 eV, but with an ε₂ of 33 that is too damped to count as a plasmon. The lowest zero that is sharp, or has little loss, is the plasmon at 12.40 eV.", "Up to 8 eV, the mean ε₂ of the transitions between bands has a local peak of 22 at 4.0 eV. It is already over 1 at 0.3 eV, the lowest energy that is looked at, so no onset is given. A clear window, in which it stays under 1 just above the plasmon, is looked for only where the plasmon lies under 5 eV.", "The absorption of a small sphere of it in water has no strong, clear peak between 0.5 and 5 eV, but rises to 44 μm² per μm³ by 5 eV. The sphere's plasmon needs ε₁ near −3.5 and a small ε₂.", "From 3.92 eV to 4.17 eV, ε₁ is negative for one polarisation and positive for another. But to count as hyperbolic it has to be larger in size than ε₂ in both, and no such range is 0.05 eV wide. Within that stretch it comes nearest at 4.07 eV, where ε is −3.7 + 20i across c and 4.3 + 23i along c."]}, "run_times": {"this_property": ["r²SCAN single point with independent-particle optics (4 atoms, 800 k-points, 400-point k-mesh for the optics, 71 bands, k·p interpolation between the k-points): 36 s on 4 vCPUs (AMD EPYC)."]}}